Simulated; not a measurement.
{"series": "Capture at the levels of B_Si–v_Si in 4H-SiC", "what_changes": "the charge", "about": "These values are gathered from the members' own records, and the series may have further members that aren't given here. A pair of members is compared in the methods that have both. The methods disagree on it if two put it in opposite orders, each by more than any stated margin, and it's otherwise too close to tell if one is within that margin. Signs are counted likewise. A percentage is null where the mean size is within the margin. Agreement between methods doesn't show that they're right.", "quantities": [{"quantity": "the level above the valence band, in eV", "methods_and_checks": ["DFT, in supercells of 120 to 224 sites, with the screened hybrid HSE06, r²SCAN with 1/ε∞ of exact exchange (DD-r²SCAN), the middle-range hybrid HISS and plain r²SCAN. Each has its own band edges and its own curves, along the line between the two charges' minima. A small v is a vacancy. HSE06's levels passed their lab check, missing 55 measured ones, mostly in Si, Ge and GaN, by 0.13 eV on average (10% of the gap), while HISS's and r²SCAN's failed it. HSE06's differences within a host missed by 0.14 eV, nearly their own mean size, its only three in oxides were about 0.4 eV too shallow, and no gate oxide or silicon nitride was checked."], "members": [{"member": "(0/-1)", "note": "It lies on the hexagonal site of Si and the hexagonal site of Si. Its own record has further notes. The search for starts, in HSE06 or r²SCAN, met a state well under its own lowest B_Si–v_Si(0), at this charge or another, in which the host had rearranged further or another defect had formed. That state wasn't taken as a start.", "HSE06": 1.03, "DD-r²SCAN": 1.03, "HISS": 1.18, "r²SCAN": 0.63}, {"member": "(-1/-2)", "note": "It lies on the hexagonal site of Si and the hexagonal site of Si. Its own record has further notes.", "HSE06": 1.76, "DD-r²SCAN": 1.93, "HISS": 2.2, "r²SCAN": 1.38}, {"member": "(-2/-3)", "note": "It lies on the hexagonal site of Si and the hexagonal site of Si. Its own record has further notes.", "HSE06": 2.72, "DD-r²SCAN": 2.88, "HISS": 3.07, "r²SCAN": 2.35}], "agreement": {"margin": 0.03, "all methods": {"on_each_member's_sign": {"agree": 3, "disagree": 0}, "on_each_pair's_order": {"agree": 3, "disagree": 0}}, "DD-r²SCAN against HSE06": {"on_each_member's_sign": {"agree": 3, "disagree": 0}, "on_each_pair's_order": {"agree": 3, "disagree": 0}, "mean_absolute_difference_as_percent_of_the_mean_size": 6.0, "mean_absolute_difference_in_changes_between_members_as_percent_of_their_mean_size": 10.1}, "HISS against HSE06": {"on_each_member's_sign": {"agree": 3, "disagree": 0}, "on_each_pair's_order": {"agree": 3, "disagree": 0}, "mean_difference": 0.313, "mean_absolute_difference_as_percent_of_the_mean_size": 17.1, "mean_absolute_difference_in_changes_between_members_as_percent_of_their_mean_size": 17.2}, "r²SCAN against HSE06": {"on_each_member's_sign": {"agree": 3, "disagree": 0}, "on_each_pair's_order": {"agree": 3, "disagree": 0}, "mean_difference": -0.383, "mean_absolute_difference_as_percent_of_the_mean_size": 20.9}}}, {"quantity": "the mean of the two charges' relaxation energies, in eV", "methods_and_checks": ["DFT, in supercells of 120 to 224 sites, with the screened hybrid HSE06, r²SCAN with 1/ε∞ of exact exchange (DD-r²SCAN), the middle-range hybrid HISS and plain r²SCAN. Each has its own band edges and its own curves, along the line between the two charges' minima. A small v is a vacancy. These missed their lab check: 20 in HSE06, mostly in GaN, were too large by 0.17 eV on average (53% of their mean), as an offset and not a factor, though changes within a host were good to 28%."], "members": [{"member": "(0/-1)", "note": "It lies on the hexagonal site of Si and the hexagonal site of Si. Its own record has further notes.", "HSE06": 0.55, "DD-r²SCAN": 0.56, "HISS": 0.73}, {"member": "(-1/-2)", "note": "It lies on the hexagonal site of Si and the hexagonal site of Si. Its own record has further notes.", "HSE06": 0.23, "DD-r²SCAN": 0.24, "HISS": 0.27, "r²SCAN": 0.21}, {"member": "(-2/-3)", "note": "It lies on the hexagonal site of Si and the hexagonal site of Si. Its own record has further notes.", "HSE06": 0.34, "DD-r²SCAN": 0.36, "HISS": 0.41, "r²SCAN": 0.31}]}, {"quantity": "the classical barrier to capturing an electron, in eV, where the level is in the gap and the curves give one under 2.5", "methods_and_checks": ["DFT, in supercells of 120 to 224 sites, with the screened hybrid HSE06, r²SCAN with 1/ε∞ of exact exchange (DD-r²SCAN), the middle-range hybrid HISS and plain r²SCAN. Each has its own band edges and its own curves, along the line between the two charges' minima. A small v is a vacancy. These missed their lab check: half of 16 in HSE06 were 0.12 to 2.3 eV where the measured activation energy is under 0.09, so a high one doesn't show that the real capture is slow."], "members": [{"member": "(0/-1)", "note": "It lies on the hexagonal site of Si and the hexagonal site of Si. Its own record has further notes. HSE06's, DD-r²SCAN's, HISS's and r²SCAN's rest on an extended curve."}, {"member": "(-1/-2)", "note": "It lies on the hexagonal site of Si and the hexagonal site of Si. Its own record has further notes."}, {"member": "(-2/-3)", "note": "It lies on the hexagonal site of Si and the hexagonal site of Si. Its own record has further notes. HSE06's, DD-r²SCAN's and HISS's rest on an extended curve.", "HSE06": 0.0, "DD-r²SCAN": 0.04, "HISS": 0.02, "r²SCAN": 0.0}]}, {"quantity": "the classical barrier to capturing a hole, in eV, where the level is in the gap and the curves give one under 2.5", "methods_and_checks": ["DFT, in supercells of 120 to 224 sites, with the screened hybrid HSE06, r²SCAN with 1/ε∞ of exact exchange (DD-r²SCAN), the middle-range hybrid HISS and plain r²SCAN. Each has its own band edges and its own curves, along the line between the two charges' minima. A small v is a vacancy. These missed their lab check: half of 16 in HSE06 were 0.12 to 2.3 eV where the measured activation energy is under 0.09, so a high one doesn't show that the real capture is slow."], "members": [{"member": "(0/-1)", "note": "It lies on the hexagonal site of Si and the hexagonal site of Si. Its own record has further notes. HSE06's, HISS's and r²SCAN's rest on an extended curve."}, {"member": "(-1/-2)", "note": "It lies on the hexagonal site of Si and the hexagonal site of Si. Its own record has further notes. HSE06's is over 2.5."}, {"member": "(-2/-3)", "note": "It lies on the hexagonal site of Si and the hexagonal site of Si. Its own record has further notes. HSE06's is over 2.5."}]}]}